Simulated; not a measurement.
{"title": "A matched pair for the selective deposition of Ru: Ru(EtCp)₂, with BuPO₃H₂ as the inhibitor, on TiN(100) and on SiOCH", "precursor": "Ru(EtCp)₂ [bis(ethylcyclopentadienyl)ruthenium]", "inhibitor": "BuPO₃H₂ [butylphosphonic acid]", "co-reactant": "H₂ [hydrogen]", "series": ["Selective deposition: Ru(EtCp)₂ [bis(ethylcyclopentadienyl)ruthenium], after BuPO₃H₂ [butylphosphonic acid], on two surfaces. The first is each member in turn, and the second is methylated amorphous SiO₂ (a model of SiOCH), with 2.8 Si–CH₃ and 1.4 OH per nm²", "Selective deposition: Ru(EtCp)₂ [bis(ethylcyclopentadienyl)ruthenium], after each inhibitor, on two surfaces. The first is bare TiN(100), and the second is methylated amorphous SiO₂ (a model of SiOCH), with 2.8 Si–CH₃ and 1.4 OH per nm²"], "method": "Plane-wave PAW DFT, on periodic slabs. Learned potentials quenched any glass and proposed the poses and paths, and r²SCAN+rVV10 refined the lowest, so it gives the structures, bond lengths and charges. The other functionals' energies are single points on those structures, with hybrids only where the slab has a gap. A lower pose or path may exist, and only a few sorts of first reaction were searched. On a layer those were up to three sorts at what is left of the surface, and one attack on the inhibitor.", "known_errors": "Such calculations failed our test of whether they predict a measured selectivity. A kinetic rule, which we fixed beforehand, turned their energies into a call of growth on one surface, on the other, or with no selectivity. It was right for 22 of 50 published cases (44%), where always saying “no selectivity” is right for 25. Of the 25 selective cases it got 6 and had 3 backwards, and it called 9 of the other 25 selective. Where all the functionals agreed it was right for 19 of 38. On 24 further cases it got 11, as does that same guess. This tests the slabs, the energies and that rule together, and says nothing of any one energy's accuracy. The simpler comparisons of rates that are given here weren't tested themselves, and neither they nor the methods' agreement should be read as a forecast of whether or where a film grows. Each surface is one small, ideal patch, which is taken to stay as it is. A rate is that of the most reactive site that was found, however scarce, so a face with few such sites can seem as reactive as one with many. Steps, grain boundaries, dirt, later reactions, the precursor's decomposition in the gas and the growth of nuclei are left out, so a ratio of first steps' rates isn't a film's selectivity. This method's transition states missed our check against measurements: r²SCAN+rVV10 put 18 of 19, mostly of small molecules on silicon and metals, lower against the gas than experiments do, and was off by 0.38 eV on average (76% of their mean size, or 3.7 decades in a rate at 250 °C), and rev-vdW-DF2 by 0.30 eV (59%). A second check judged r²SCAN+rVV10's mean errors by pass marks that we fixed beforehand. Its measurements are mostly of small molecules, and its desorptions mostly of weakly bound ones, near 200 K. The 55 free-energy barriers to desorption from metals were 22% off, mostly too high, which passes, but is no better than guessing one value for all (rev-vdW-DF2 was 30% off, mostly too low, and misses). Without Au and Ag r²SCAN+rVV10's error is 32%, which would miss. The 31 on bare oxides and graphite were 18% off, which passes (rev-vdW-DF2 was 29% off, and misses). The 20 prefactors of desorption were 1.5 decades off, mostly too high, which only just passes, but is no better than guessing one value for all. The 16 free-energy barriers to a first reaction on metals were 26% off, mostly too low, which misses (rev-vdW-DF2 was 26% off, mostly too low, and misses). The 14 free-energy barriers to a layer's decomposition on metals were 51% off, mostly too high, which misses, and is no better than guessing one value for all (rev-vdW-DF2 was 50% off, and misses). The worst was four times too high, in a perfect layer that left its fragments no free site, and 3 more layers gave no value. The 10 chances that a precursor reacts at a collision were 4.2 decades off, too high in 8, which misses, and is no better than guessing one value for all (rev-vdW-DF2 was 4.0 decades off, too high in 8, and misses). About half of those references are our estimates from the dose that saturates a face, whereas the calculation is for its best site. The 12 chances that H₂ or CH₄ reacts at a collision with a metal were 1.6 decades off, too high in 12, which passes (rev-vdW-DF2 was 1.0 decades off, too high in 10, and passes). The 43 full layers' densities were 27% off, which misses. On metals the outcome was right for 42 of 43 molecules that react on heating, and 18 of 27 that leave whole, which misses. Another 5 of its slowest cases hadn't ended. No rate was checked for a precursor of Mo, Ru or Hf, on a native oxide, or for any precursor on a layer. The SiOCH slab may not be in its lowest form. ", "definitions": "Energies are electronic ones, in eV, with no zero-point term. A binding energy, a top and a reaction energy count from the surface and the molecule apart, and are negative where they lie lower. A reaction's top is its highest saddle, or what stands in for one, and its products may lie higher still. Its barrier is that top above the whole molecule's bound state, as it's given. No barrier was searched between that state and the gas or a path's start, so the desorption barrier is taken as the binding's size. A reaction's values are those of the site where its path was followed, and its product may lie lower at another. A table of the fastest reaction's rates takes each method's own fastest at each temperature. But on a layer each reaction's way in from the gas was followed too, and gives the top where it's the harder step. A layer's loss counts from the intact layer, with any co-reactant apart. It's that of one of the better-held molecules, so a weaker one may go sooner, and the last ones later. A method that has no value for it is given r²SCAN+rVV10's in the fates. Those and the uptakes are a freshly dosed layer's, before any co-reactant. A star marks what is bound to the surface, and ·H a molecule or ligand that has taken up a hydrogen.", "rates": {"about": "Rates are by transition-state theory, from each named method's energies on r²SCAN+rVV10's structures, with a value for each temperature. The spread is the range of the methods' logarithms. rev-vdW-DF2 and optB88-vdW are close kin, so their agreement shows little. Gases are ideal, with their translation, rigid rotation, symmetry number and spin. Calculated vibrations are r²SCAN+rVV10's harmonic ones, of the whole molecule and of the surface's light atoms that it engages. A small imaginary one counts as real, and any under 50 cm⁻¹ is raised to that. Estimated vibrations come from a rule of ours, which turns a gas's rigid motions into soft vibrations and is fitted to calculated ones, so their prefactors are only typical ones. On 919 calculated states, most of them outside that fit, it misses the free energy's thermal part by 12% on average (about 13-fold in a rate at 280 °C), and by far more with bulky ligands, so it's shifted to match a like calculated state where there is one. For a bulky precursor that is bonded or reacting on an insulator's layer, that shift instead comes from fits of ours to how tightly its structure is held, made on about 4,000 calculated states. With each face left out in turn, they miss those states' thermal part by 5% on average (about threefold in a rate at 250 °C). They're less sure in the most crowded states, and at a top that is no saddle. On a conductor's layer the same fits are used, and are less sure, since they were made on insulators. They're corrected there by half of their mean miss on the clean face, for that precursor or else for others. Every site is taken to cover 0.2 nm², to match the calculated one, to ignore its neighbours and to trap each molecule that strikes it while it's empty. Desorption follows from that by detailed balance. “At once” marks a constant over kT/h, about 10¹³ s⁻¹, where this theory fails and no spread is given. A reaction's rate is how fast an unreacted site is converted for good, if that were its only reaction. A product can fall back until its by-product leaves, or until a further step uses it up, which is assumed to take a second. Only the time that a site spends unreacted is counted, so a rate can exceed that step's. A reaction with no barrier, whose product lies below the bound molecule, is taken straight from the gas, with no wait as that molecule, so its rate is an upper limit. A layer's group that leaves as a molecule counts as lost only once it's in the gas. An H atom that splits off an arriving molecule on a metal is assumed not to return. The rate includes the wait for a molecule, so it can't exceed the collisions, and methods that all reach that limit may still differ on the barrier. Tunnelling, other conformers and a weakly bound molecule's free gliding are left out, so the spread isn't the whole error. These are single steps on an ideal face, and not rates of growth.", "celsius": [150, 250, 350], "pressures_Pa": {"precursor": 10, "inhibitor": 100, "co-reactant": 100}}, "surfaces": {"TiN(100)": {"is": "bare TiN(100)", "work_function_eV": {"r²SCAN+rVV10": 2.79}}, "SiOCH": {"is": "methylated amorphous SiO₂ (a model of SiOCH), with 2.8 Si–CH₃ and 1.4 OH per nm²", "note": "This is one patch of 1.5 nm² of one glass, whose sites differ from each other and from other patches'. It has strained small rings, and hollows about 5 Å deep. Its methyls are all on top, where a real low-k film also has them inside, and often pores.", "slab's_band_edges_from_the_vacuum_eV": {"r²SCAN+rVV10": {"highest_filled": -7.73, "lowest_empty": -1.43}, "HSE06-D3(BJ)": {"highest_filled": -8.57, "lowest_empty": -1.24}}}}, "precursor_on_the_clean_surfaces": {"TiN(100)": {"doubts": ["Some of these results are doubtful; see the notes after them."], "whole_molecule": {"shortest_distances_Å": {"its C to the face's Ti": 2.78}, "bader_charge_of_the_bound_molecule_e": -0.08, "binding_energy_eV": {"r²SCAN+rVV10": -1.09, "rev-vdW-DF2": -0.86, "optB88-vdW": -1.1, "spread": "0.24 eV (22%)"}, "vibrations": "calculated", "desorption": {"log10_prefactor_per_second_at_250_C": 17.9, "log10_rate_constant_per_second": {"r²SCAN+rVV10": [5.9, 8.2, 9.8], "rev-vdW-DF2": [8.6, 10.4, 11.6], "optB88-vdW": [5.8, 8.2, 9.7], "spread": [2.8, 2.2, 1.9]}}}, "fastest_reaction_by_r²SCAN+rVV10_at_250_C": {"equation": "Ru(EtCp)₂ → C₁₄H₁₇Ru* + H*, by C–H scission, on the face's metal atoms", "doubts": ["Some of these results are doubtful; see the notes after them."], "sort": "scission of one of its C–H bonds on the face's metal atoms", "lengths_at_its_top_Å": {"C–H, parting": 2.07}, "bader_charge_of_the_gas's_atoms_at_its_end_e": -1.14, "reaction_energy_eV": {"r²SCAN+rVV10": -0.68, "rev-vdW-DF2": -0.2, "optB88-vdW": -0.58, "spread": "0.48 eV (71%)"}, "vibrations": "calculated", "log10_prefactor_per_second_at_250_C": 13.2, "notes_on_the_results": {"doubts": ["By r²SCAN+rVV10 at 250 °C its H could return within a second, so its rate holds only if that H is carried off.", "On its path the molecule comes near its periodic image, so the values include that contact.", "Its reaction energy is that of a lower form of the product, to which no way was calculated."]}}, "other_reactions": [{"equation": "Ru(EtCp)₂ → C₁₄H₁₇Ru* + H*, by C–H scission, with the H going to the face's N", "doubts": ["Some of these results are doubtful; see the notes after them."], "r²SCAN+rVV10": {"reaction_energy_eV": -0.38}, "notes_on_the_results": {"doubts": ["At 250 °C its product mostly falls back.", "On its path the molecule comes near its periodic image, so the values include that contact."]}}, {"equation": "Ru(EtCp)₂ → Ru(EtCp)* + EtCp*", "r²SCAN+rVV10": {"reaction_energy_eV": -1.98}}], "notes_on_the_results": {"doubts": ["The program warned of the electronic state or energy of the bound molecule (density in vacuum)."]}}, "SiOCH": {"whole_molecule": {"shortest_distances_Å": {"its C to the face's H": 2.1}, "bader_charge_of_the_bound_molecule_e": 0.03, "binding_energy_eV": {"r²SCAN+rVV10": -0.84, "rev-vdW-DF2": -0.77, "optB88-vdW": -1.1, "HSE06-D3(BJ)": -0.97, "ωB97M-V": -0.9, "spread": "0.33 eV (39%)"}, "vibrations": "calculated", "desorption": {"log10_prefactor_per_second_at_250_C": 17.3, "log10_rate_constant_per_second": {"r²SCAN+rVV10": [8.6, 10.3, 11.4], "rev-vdW-DF2": [9.3, 10.9, 11.9], "optB88-vdW": [5.5, 7.8, 9.3], "HSE06-D3(BJ)": [7.0, 9.0, 10.3], "ωB97M-V": [7.8, 9.6, 10.8], "spread": [3.8, 3.1, 2.6]}}}, "fastest_reaction_by_r²SCAN+rVV10_at_250_C": {"equation": "O–H* + Ru(EtCp)₂ → O–Ru(EtCp)* + EtCpH", "doubts": ["Some of these results are doubtful; see the notes after them."], "sort": "exchange of its EtCp with the face's O–H", "lengths_at_its_top_Å": {"O–H, parting": 1.24, "H–C, forming": 1.35, "Ru–O, forming": 2.17}, "reaction_energy_with_the_by_product_in_the_gas_eV": {"r²SCAN+rVV10": 1.98, "rev-vdW-DF2": 1.89, "optB88-vdW": 1.57, "HSE06-D3(BJ)": 1.96, "ωB97M-V": 2.02, "spread": "0.45 eV (23%)"}, "desorption_barrier_of_the_by_product_eV": {"r²SCAN+rVV10": 1.73, "rev-vdW-DF2": 1.62, "optB88-vdW": 1.71, "HSE06-D3(BJ)": 1.57, "ωB97M-V": 1.57, "spread": "0.16 eV (9%)"}, "vibrations": "calculated", "log10_prefactor_per_second_at_250_C": 12.2, "notes_on_the_results": {"doubts": ["A stretch of its way has no located saddle, and a higher one may lie there."]}}}}, "inhibitor_on_the_clean_surfaces": {"TiN(100)": {"whole_molecule": {"shortest_distances_Å": {"its P to the face's N": 1.66, "its O to the face's Ti": 2.11}, "its_most_stretched_bond": "P–O, by 15%", "bader_charge_of_the_bound_molecule_e": -0.02, "binding_energy_eV": {"r²SCAN+rVV10": -1.8, "rev-vdW-DF2": -1.46, "optB88-vdW": -1.58, "spread": "0.34 eV (19%)"}, "vibrations": "calculated", "desorption": {"log10_prefactor_per_second_at_250_C": 20.9, "log10_rate_constant_per_second": {"r²SCAN+rVV10": [0.8, 4.7, 7.3], "rev-vdW-DF2": [4.8, 7.9, 10.0], "optB88-vdW": [3.4, 6.7, 9.0], "spread": [4.0, 3.2, 2.7]}}}, "fastest_reaction_by_r²SCAN+rVV10_at_250_C": {"equation": "BuPO₃H₂ → O₂P(OH)Bu* + H*, by O–H scission, with the H going to the face's N", "doubts": ["Some of these results are doubtful; see the notes after them."], "sort": "scission of its O–H bond at the face's N", "bader_charge_of_the_gas's_atoms_at_its_end_e": -0.43, "vibrations": "calculated", "notes_on_the_results": {"doubts": ["No barrier was found on the path to its product, so its rate is an upper limit."]}}, "notes_on_the_results": {"doubts": ["The bound molecule's P has become five-fold, by a covalent bond to the face's N. The binding includes that addition, and no barrier to it was searched for."]}}, "SiOCH": {"whole_molecule": {"shortest_distances_Å": {"its O to the face's H": 1.67, "its H to the face's O": 1.85}, "bader_charge_of_the_bound_molecule_e": 0.0, "binding_energy_eV": {"r²SCAN+rVV10": -1.29, "rev-vdW-DF2": -1.19, "optB88-vdW": -1.42, "HSE06-D3(BJ)": -1.35, "ωB97M-V": -1.29, "spread": "0.23 eV (18%)"}, "vibrations": "calculated", "desorption": {"log10_prefactor_per_second_at_250_C": 19.5, "log10_rate_constant_per_second": {"r²SCAN+rVV10": [5.1, 7.9, 9.7], "rev-vdW-DF2": [6.4, 8.9, 10.6], "optB88-vdW": [3.6, 6.6, 8.7], "HSE06-D3(BJ)": [4.4, 7.3, 9.3], "ωB97M-V": [5.1, 7.9, 9.7], "spread": [2.8, 2.3, 1.9]}}}, "fastest_reaction_by_r²SCAN+rVV10_at_250_C": {"equation": "OH* + BuPO₃H₂ → O₂P(OH)Bu* + H₂O", "sort": "condensation of its O–H with the face's O–H group", "lengths_at_its_top_Å": {"O–H, parting": 1.62, "Si–O, parting": 2.16, "H–O, forming": 1.0, "Si–O, forming": 1.68}, "reaction_energy_with_the_by_product_in_the_gas_eV": {"r²SCAN+rVV10": -0.32, "rev-vdW-DF2": -0.29, "optB88-vdW": -0.45, "HSE06-D3(BJ)": -0.42, "ωB97M-V": -0.37, "spread": "0.16 eV (50%)"}, "the_same_with_the_product_settled_to_a_lower_form_which_the_rates_do_not_use_eV": {"r²SCAN+rVV10": -0.58, "rev-vdW-DF2": -0.48, "optB88-vdW": -0.74, "HSE06-D3(BJ)": -0.67, "ωB97M-V": -0.69, "spread": "0.26 eV (45%)"}, "desorption_barrier_of_the_by_product_eV": {"r²SCAN+rVV10": 0.53, "rev-vdW-DF2": 0.46, "optB88-vdW": 0.53, "HSE06-D3(BJ)": 0.48, "ωB97M-V": 0.5, "spread": "0.07 eV (13%)"}, "vibrations": "calculated", "log10_prefactor_per_second_at_250_C": 11.7}, "other_reactions": [{"equation": "BuPO₃H₂ → O₂P(OH)Bu* + H*, by O–H scission, opening one of the face's Si–O bonds", "notes_on_the_results": {"doubts": ["At 250 °C its product mostly falls back.", "A path with a saddle 0.29 eV lower was passed over, for its poorer product or its other stages."]}}]}}, "inhibitor_layers": {"TiN(100)": {"form": "a layer of PC₄H₁₀O₃ from BuPO₃H₂, held by O–Ti bonds (BuPO₃H₂ → PC₄H₁₀O₃* + ½ H₂)", "doubts": ["Some of these results are doubtful; see the notes after them."], "molecules_in_the_cell": 10, "molecules_per_nm2": 5.6, "height_Å": 8.7, "bonds_to_the_face": {"O–Ti": {"for_each_molecule": 2.0, "mean_Å": 2.04}}, "share_of_the_face_hidden_from_above": 1.0, "widest_opening_from_above_Å": 0.0, "widest_opening_with_one_missing_Å": 1.9, "energy_of_adding_the_first_eV": {"r²SCAN+rVV10": -3.25, "rev-vdW-DF2": -2.82, "optB88-vdW": -3.09, "spread": "0.43 eV (13%)"}, "loss_by_heat": {"equation": "2 PC₄H₁₀O₃* → PC₄H₁₀O₂* + PC₄H₉O₃* + HO*", "doubts": ["An acid's layer on a metal may also decompose by C–H scission, which wasn't searched, and so may go far sooner than this.", "Some of these results are doubtful; see the notes after them."], "reaction_energy_eV": {"r²SCAN+rVV10": 2.65, "rev-vdW-DF2": 2.56, "optB88-vdW": 2.51, "spread": "0.14 eV (5%)"}, "vibrations": "calculated and estimated", "log10_rate_of_crossing_its_top_per_molecule_per_second": {"r²SCAN+rVV10": [-19.0, -12.8, -8.6], "rev-vdW-DF2": [-17.8, -11.9, -7.8], "optB88-vdW": [-17.7, -11.7, -7.7], "spread": [1.3, 1.1, 0.9]}, "notes_on_the_results": {"doubts": ["By r²SCAN+rVV10 at 250 °C its product mostly falls back, so its rate of crossing is an upper limit on its decomposing by this path.", "In 2 PC₄H₁₀O₃* → PC₄H₁₀O₂* + PC₄H₉O₃* + HO* nothing was followed to the gas. Its products lie where the path ended, which may be far above their lowest places. So the molecule may decompose nearly as fast as it crosses that top."]}}, "loss_by_H₂": {"equation": "C₄H₁₀O₃P* + H₂ → BuPO₃H₂ + H*", "doubts": ["Some of these results are doubtful; see the notes after them."], "note": "In r²SCAN+rVV10 its top is crossed far faster than this, and the rate is set by the escape of what leaves.", "reaction_energy_with_the_by_product_adsorbed_eV": {"r²SCAN+rVV10": 2.33, "rev-vdW-DF2": 2.24, "optB88-vdW": 2.33, "spread": "0.09 eV (4%)"}, "reaction_energy_with_the_by_product_in_the_gas_eV": {"r²SCAN+rVV10": 4.03, "rev-vdW-DF2": 3.61, "optB88-vdW": 4.04, "spread": "0.43 eV (11%)"}, "vibrations": "calculated", "log10_rate_per_molecule_per_second": {"r²SCAN+rVV10": [-35.7, -26.5, -20.2], "rev-vdW-DF2": [-30.7, -22.6, -18.0], "optB88-vdW": [-35.8, -26.5, -20.2], "spread": [5.1, 3.9, 2.2]}, "notes_on_the_results": {"doubts": ["A stretch of its way has no located saddle, and a higher one may lie there.", "This is of H₂'s binding. No bound state of the whole molecule was found."]}}, "notes_on_the_results": {"doubts": ["The program warned of the cell with 6 molecules (density in vacuum).", "The program warned of the cell with 7 molecules (density in vacuum).", "The program warned of the cell with 8 molecules (density in vacuum).", "The program warned of the cell with 9 molecules (density in vacuum).", "The program warned of the cell with 10 molecules (density in vacuum).", "The program warned of the cell with 11 molecules (density in vacuum).", "The program warned of the layer with a hole (density in vacuum)."]}}, "SiOCH": {"form": "a layer of PC₄H₁₀O₃ from BuPO₃H₂, held by O–Si bonds, in place of some of the face's OH (BuPO₃H₂ + OH* → PC₄H₁₀O₃* + H₂O)", "doubts": ["Some of these results are doubtful; see the notes after them."], "molecules_in_the_cell": 1, "molecules_per_nm2": 0.7, "height_Å": 2.3, "bonds_to_the_face": {"O–Si": {"for_each_molecule": 1.0, "mean_Å": 1.64}}, "share_of_the_face_hidden_from_above": 0.27, "widest_opening_from_above_Å": 8.3, "face's_protons_left_in_the_cell": {"O–H": 1}, "energy_of_adding_the_first_eV": {"r²SCAN+rVV10": -0.58, "rev-vdW-DF2": -0.48, "optB88-vdW": -0.73, "HSE06-D3(BJ)": -0.67, "ωB97M-V": -0.69, "spread": "0.25 eV (43%)"}, "loss_by_H₂": {"equation": "C₄H₁₀O₃P* + H₂ → BuPO₃H₂ + H*", "reaction_energy_with_the_by_product_in_the_gas_eV": {"r²SCAN+rVV10": 1.68, "rev-vdW-DF2": 1.48, "optB88-vdW": 1.78, "HSE06-D3(BJ)": 1.64, "ωB97M-V": 1.73, "spread": "0.30 eV (18%)"}, "vibrations": "calculated", "log10_rate_per_molecule_per_second": {"r²SCAN+rVV10": [-16.1, -12.4, -9.9], "rev-vdW-DF2": [-15.3, -11.8, -9.4], "optB88-vdW": [-17.2, -13.3, -10.7], "HSE06-D3(BJ)": [-16.0, -12.4, -9.9], "ωB97M-V": [-18.9, -14.7, -11.9], "spread": [3.6, 2.9, 2.5]}}, "notes_on_the_results": {"doubts": ["The layer that we call full hides 27% of the face, not counting the face's own groups, and has an opening 8.3 Å wide. Molecules in another form might fill that."]}}}, "precursor_on_a_full_layer": {"TiN(100)": {"cell": "1.78 nm², with 340 atoms in the slab and its layer, 2×2 k-points and a cutoff of 540 eV", "not_searched": ["The clean face's reaction Ru(EtCp)₂ → Ru(EtCp)* + EtCp* wasn't searched here.", "The clean face's reaction Ru(EtCp)₂ → C₁₄H₁₇Ru* + H*, by C–H scission, with the H going to the face's N wasn't searched here."], "whole_molecule": {"shortest_distances_Å": {"its H to an inhibitor's C": 2.75}, "height_of_its_Ru_above_the_undisturbed_layer's_highest_heavy_atom_Å": 4.0, "bader_charge_of_the_bound_molecule_e": 0.0, "binding_energy_eV": {"r²SCAN+rVV10": -0.46, "rev-vdW-DF2": -0.39, "optB88-vdW": -0.6, "spread": "0.21 eV (46%)"}, "vibrations": "estimated", "desorption": {"log10_rate_constant_per_second": {"r²SCAN+rVV10": ["at once", "at once", "at once"], "rev-vdW-DF2": ["at once", "at once", "at once"], "optB88-vdW": [12.5, "at once", "at once"]}}}}}, "precursor_on_a_layer_with_one_molecule_missing": {"TiN(100)": {"cell": "1.78 nm², with 322 atoms in the slab and its layer, 2×2 k-points and a cutoff of 540 eV", "not_searched": ["The clean face's reaction Ru(EtCp)₂ → Ru(EtCp)* + EtCp* wasn't searched here.", "The clean face's reaction Ru(EtCp)₂ → C₁₄H₁₇Ru* + H*, by C–H scission, with the H going to the face's N wasn't searched here.", "The products of scission of one of its C–H bonds on the face's metal atoms didn't keep their bonds as DFT relaxed them."], "whole_molecule": {"shortest_distances_Å": {"its H to an inhibitor's H": 2.24}, "height_of_its_Ru_above_the_undisturbed_layer's_highest_heavy_atom_Å": 2.7, "bader_charge_of_the_bound_molecule_e": 0.01, "binding_energy_eV": {"r²SCAN+rVV10": -0.63, "rev-vdW-DF2": -0.54, "optB88-vdW": -0.8, "spread": "0.26 eV (41%)"}, "vibrations": "estimated", "desorption": {"log10_rate_constant_per_second": {"r²SCAN+rVV10": [12.0, "at once", "at once"], "rev-vdW-DF2": ["at once", "at once", "at once"], "optB88-vdW": [10.1, 11.7, 12.7]}}}}, "SiOCH": "The cell holds one molecule, so this is the clean surface."}, "comparison": {"about": "These are calculated steps on ideal slabs, and no forecast of whether or where a film grows, even where the methods agree. A rule that we built on such steps called 22 of 50 published cases of selective deposition rightly (44%), where always saying “no selectivity” gets 25. What follows comes from the same states as the rates above. The precursor's uptake is how often an empty site gains it for at least a second. Where the bound molecule stays that long, every collision is assumed to count, less any that a calculated saddle before that state turns back. Otherwise it's the collisions times the chance of its likeliest reaction that leaves its central atom there. It has a range where a product can fall back or carry that atom off, or where the whole molecule, if it ignored its neighbours, would fill most sites but leaves within a second, as the further step that uses that state up takes a second or no time. Where r²SCAN+rVV10 has a by-product leave within that second, its calculated exit is the further step, and gives no range. By our own criterion the inhibitor stays where a lone molecule takes the layer's form within 100 s at 100 Pa, and then can't return to the gas within a second. A form that loses an H to a metal, or an acidic one to a bare metallic nitride's N or a metal's adsorbed O (whose hop to the metal is assumed), stays instead unless it's over 0.2 eV uphill in free energy, with that H adsorbed or gone as H₂ at 0.1 Pa, and always where we lack the H's energy. The layer is then taken to be complete, unless heat removes one of its molecules, or takes one over the top of a scission on a metal (other than a β hydrogen's), within a second, which may only thin it, and the precursor then has no rate. Nor has it where a form that wouldn't last crosses such a top, or loses one of two fragments other than H, sooner than it returns to the gas. Otherwise, where no form stays the surface is taken to be clean, though a few molecules may still break there, and where only another form does, whose layer wasn't calculated, the precursor has no rate. A layer is full by our own cut-off on what a further molecule gains, and a missing molecule's site is as it was before the inhibitor came. Further bonds, cross-links and reactions of a molecule's leftover ligands are left out, and only a few sorts of loss were searched. A form that has given off a by-product is assumed not to return, though on a hydroxylated oxide it might, by taking a neighbouring OH's proton.", "the_inhibitor's_fate": {"TiN(100)": {"note": "These leave out a possible way of decomposing, which wasn't searched.", "r²SCAN+rVV10": ["stays", "stays", "stays"], "rev-vdW-DF2": ["stays", "stays", "stays"], "optB88-vdW": ["stays", "stays", "stays"]}, "SiOCH": {"note": "These leave out its decomposition, which has no calculated rate.", "r²SCAN+rVV10": ["stays", "stays", "stays"], "rev-vdW-DF2": ["stays", "stays", "stays"], "optB88-vdW": ["stays", "stays", "stays"], "HSE06-D3(BJ)": ["stays", "stays", "stays"], "ωB97M-V": ["stays", "stays", "stays"]}}, "log10_of_the_precursor's_uptake_on_TiN(100)_over_that_on_SiOCH": {"without the inhibitor": {"r²SCAN+rVV10": ["11.3 to 20.4", "11.6 to 15.8", "8.9 to 12.5"], "rev-vdW-DF2": ["9.6 to 16.4", "9.2 to 12.3", "7.1 to 9.7"], "optB88-vdW": ["8.2 to 14.8", "8.8 to 11.1", "6.6 to 8.6"], "spread": [5.6, 4.7, 3.9]}}, "at_250_C": {"the inhibitor": "By r²SCAN+rVV10, on TiN(100) the inhibitor stays, and on SiOCH it stays. On TiN(100) the layer may decompose far sooner than calculated, by a scission that wasn't searched. On SiOCH the layer that we call full hides only 27% of the face, not counting any groups of the face's own. On SiOCH no rate is given for the layer's loss by heat.", "without the inhibitor": "By r²SCAN+rVV10, on TiN(100) the precursor is taken up by reacting (Ru(EtCp)₂ → C₁₄H₁₇Ru* + H*, by C–H scission, on the face's metal atoms), at about 10^-3 s⁻¹, or at about 10^1 s⁻¹ if the product of another path (Ru(EtCp)₂ → C₁₄H₁₇Ru* + H*, by C–H scission, with the H going to the face's N), which can fall back, is used up at once. On TiN(100) that holds only if the H that it loses doesn't return. On SiOCH the precursor is taken up by reacting (O–H* + Ru(EtCp)₂ → O–Ru(EtCp)* + EtCpH), at under 10^-10 s⁻¹. On SiOCH part of that reaction's way has no calculated top, so the rate may be too high. Its calculated uptake is at least tenfold faster on TiN(100) by all 3 methods."}}, "run_times": {"about": "Measured hours of all the calculations that this pair draws on, most of which other records share. A card is a GPU.", "programs": ["dft", "dft", "PET-MAD-S 1.6.0", "dft-python", "simple-dftd3 1.7"], "r²SCAN+rVV10": {"core_hours": 2657.9, "card_hours": 0.32}, "rev-vdW-DF2": {"core_hours": 256.84}, "optB88-vdW": {"core_hours": 213.29}, "HSE06-D3(BJ)": {"core_hours": 1.66, "card_hours": 0.18}, "ωB97M-V": {"core_hours": 2.73, "card_hours": 0.38}, "searches, and other runs": {"core_hours": 1468.97, "card_hours": 0.23}}}